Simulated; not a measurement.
{"formula": "Ag2CdI4", "space_group": "I-42m", "property": "relaxed structure and formation energy", "method": {"name": "r²SCAN+rVV10", "program": "our DFT code", "known_error": "On compounds with a large volume per atom in our tests, it missed measured formation enthalpies by 0.06 eV per atom and volumes by 1.7% on average. Its competing phases and elements may have used any of our builds. Put on one zero, their energies agreed within 0.13 meV per atom in nine of ten, but about one magnetic run in fifty ended in another state."}, "notes": ["A learned potential took the relaxation's first steps, and DFT finished it. No distortion of lower symmetry was looked for, except any that an order of spins or orbitals brings, so the crystal may be unstable against one.", "The values with spin–orbit coupling rest on a further run, with no atom moved. All the others leave it out. In our tests on six compounds, our DFT code and VASP differed by 0.01 eV per atom on average in the coupling's effect on the formation energy.", "The hull is built from a list of measured and predicted phases of these elements, in the same method. Most of those were relaxed by a learned potential and then loosely by DFT, which in a few left the potential's cell as it was.", "In our tests the cohesive energies of 22 transition metals missed by 0.4 eV per atom on average, and a compound carries its elements' errors in proportion.", "The formation energy is relative to fcc Ag, hcp Cd and solid I₂.", "r²SCAN+rVV10 puts Cu's and Ag's filled d levels too high, so such a compound's gap is typically 1 to 2 eV too narrow, and can close.", "With spin–orbit coupling a gap in r²SCAN+rVV10 is usually too narrow, so it needn't be nearer the real one than the gap without."], "caution": "Some of these results are doubtful; see the notes after them.", "values": {"formation_energy_eV_per_atom": -0.437, "energy_above_hull_meV_per_atom": 21, "cohesive_energy_eV_per_atom": 2.36, "band_gap_eV": 2.15, "gap_is_direct": true, "least_direct_gap_eV": 2.15, "density_g_per_cm3": 5.41, "volume_Å3_per_atom": 36.63, "magnetic_order": "none", "formation_energy_with_spin_orbit_eV_per_atom": -0.423, "band_gap_with_spin_orbit_eV": 1.91, "least_direct_gap_with_spin_orbit_eV": 1.91, "dimensions_of_bonding": 3, "is_polar": false, "nearest_neighbours_Å": {"Cd–I": 2.81, "Ag–I": 2.82}, "neighbours": {"Ag": "4 I at 2.82 Å [AgI₄ tetrahedron]", "Cd": "4 I at 2.81 Å [CdI₄ tetrahedron, angles 106 to 118°]", "I": "1 Cd at 2.81 Å and 2 Ag at 2.82 Å"}, "lowest_mixture_of_other_formulas": [{"formula": "AgI", "space_group": "P6_3mc", "share_of_atoms": 0.571, "formation_energy_eV_per_atom": -0.269, "structure_is_from": "the Materials Project"}, {"formula": "CdI2", "space_group": "P6_3mc", "share_of_atoms": 0.429, "formation_energy_eV_per_atom": -0.71, "structure_is_from": "the Materials Project"}], "energy_above_that_mixture_meV_per_atom": 21}, "structure": {"cell": {"a": 6.386, "c": 12.574}, "sites": [["Ag", "4d", 0, 0.5, 0.25], ["Cd", "2a", 0, 0, 0], ["I", "8i", 0.2339, 0.2339, 0.384]], "relaxed_in": "r²SCAN+rVV10", "before_relaxation": {"source": "a calculated one from the Materials Project", "space_group": "I-42m", "cell": {"a": 6.487, "c": 12.716}, "sites": [["Ag", "4d", 0, 0.5, 0.25], ["Cd", "2a", 0, 0, 0], ["I", "8i", 0.239, 0.239, 0.3821]]}}, "notes_on_the_results": {"notes": ["Through its 4 I, Ag shares corners with 4 Ag (Ag–I–Ag 106°) and 4 Cd. Through its 4 I, Cd shares corners with 8 Ag.", "Another structure of this formula, one built by analogy with a form of Ag₂HgI₄, in space group I-4, lies 2 meV per atom below the crystal, which counts as a tie, and has nearly the same volume.", "The relaxed crystal is itself among the listed phases, one from the Materials Project, and the Materials Project or the COD lists a sample in its space group.", "No moments survive from a start with parallel spins.", "The band gap is direct, at Γ."]}, "run_times": {"relaxation_and_ground_state": ["Our DFT code, r²SCAN+rVV10 single point, 2 runs (7 atoms): 8 s (3×3×3 k-mesh) and 14 s (32 k-points, spin-polarised) on 4 vCPUs (AMD EPYC).", "Our DFT code, r²SCAN+rVV10 relaxation (7 atoms, 32 k-points, 6 steps): 17 s on 4 vCPUs (AMD EPYC).", "Our DFT code, r²SCAN+rVV10 relaxation (7 atoms, 147 k-points, 2 steps): 7 s on 16 vCPUs (AMD EPYC).", "Our DFT code, r²SCAN+rVV10 single point with band energies, 2 runs (7 atoms, 32 k-points): 10 s (bands at 3 k-points) and 19 s (bands at 39 k-points) on 4 vCPUs (AMD EPYC).", "Our DFT code, r²SCAN+rVV10+SOC single point with band energies (7 atoms, 3×3×3 k-mesh, bands at 8 k-points): 28 s on 4 vCPUs (AMD EPYC).", "Our DFT code, r²SCAN+rVV10+SOC single point with band energies (7 atoms, 3×3×3 k-mesh, with a search for the band edges over many further k-points): 9 s on 16 vCPUs (AMD EPYC).", "Together these used 11 vCPU-minutes."]}}